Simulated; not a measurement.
{"formula": "Ca4Al3CrSiBO14", "space_group": "P1", "property": "orbital make-up of the electronic states", "method": {"name": "r²SCAN+U (U = 1 eV on Cr), with Löwdin's projections of the states", "program": "our DFT code", "known_error": "In our tests on eleven compounds of Cr to Ni, VASP's U, which acts on other orbitals than our DFT code's, gave the d states 1 to 9 points more of the valence edge, in one made the lowest empty state another band's, and moved the d states' centre up by up to 0.4 eV and the anion's p down by up to 0.6 in the five where those were compared, while another choice of orbitals often changes a share by 10 to 60% of itself."}, "notes": ["Our DFT code projects the states on free atoms' orbitals, made orthogonal by Löwdin's method, and our own script averages over energy, so counts and shares are approximate.", "A shell's centre is the mean energy of the middle 80% of its filled states, over all its element's atoms, and its marks are the means around their 10% and 90% points. Its count includes its share of the bonds, so a formally empty shell has one too.", "What a shell has below the lowest energy that is counted, as in the 2s bands of N, O and F, is left out, so its count can be short.", "Energies are from the valence-band top, and states are counted down to −12 eV. A shell may have gaps between its marks, so its centre is a mean and needn't be a level. Weight in a distant band can pull a mark far out, and the centre too.", "The U lowers the filled states of the shell that it acts on and raises the empty ones, so these figures depend on its size.", "The shares of the highest filled and the lowest empty state are means over any states that are degenerate with them. Those within 0.3 eV can differ, since a flatter band nearby can outweigh that state.", "The rest of the states lies in shells that aren't named, such as most elements' outer s, or in no orbital, as between the atoms. Most metals' empty p shells aren't projected on, so their neighbours' counts and shares take in part of that weight.", "The empty d shell of Ca is projected on for the shares, and not for the counts.", "The d shell of Ca is wide enough to take in part of the neighbours' states, so its weight in the filled states can be too high.", "The remaining notes are on the crystal's structure and ground state.", "In our tests on oxides, the gap in r²SCAN with a U missed measured ones by 0.5 eV on average, and was about as often too wide as too narrow.", "r²SCAN+U can choose the wrong magnetic order, or give one to a crystal that really has none."], "caution": "The crystal's structure or ground state is in some doubt; see the notes after the results.", "structure": {"cell": {"a": 4.993, "b": 7.606, "c": 7.633, "alpha": 89.37, "beta": 88.82, "gamma": 90.07}, "sites": [["Ca", "1a", 0, 0, 0], ["Ca", "1a", -0.001, 0.823, 0.5316], ["Ca", "1a", 0.0293, 0.5119, 0.8642], ["Ca", "1a", 0.9873, 0.3229, 0.3255], ["Al", "1a", 0.4678, 0.2997, 0.0371], ["Al", "1a", 0.5032, 0.1399, 0.683], ["Al", "1a", 0.509, 0.6645, 0.1741], ["Cr", "1a", 0.5453, 0.5169, 0.5474], ["Si", "1a", 0.4488, 0.0108, 0.3258], ["B", "1a", 0.5637, 0.8014, 0.8301], ["O", "1a", 0.2056, 0.5199, 0.5446], ["O", "1a", 0.2804, 0.8043, 0.8314], ["O", "1a", 0.3072, 0.492, 0.1086], ["O", "1a", 0.3021, 0.0642, 0.512], ["O", "1a", 0.3105, 0.2431, 0.8431], ["O", "1a", 0.308, 0.8237, 0.2784], ["O", "1a", 0.3219, 0.1471, 0.1849], ["O", "1a", 0.6854, 0.6574, 0.7069], ["O", "1a", 0.6962, 0.7568, 0.9997], ["O", "1a", 0.7013, 0.9667, 0.7616], ["O", "1a", 0.7008, 0.3077, 0.5795], ["O", "1a", 0.716, 0.5866, 0.3465], ["O", "1a", 0.7687, 0.0105, 0.3266], ["O", "1a", 0.8097, 0.2994, 0.0411]], "relaxed_in": "r²SCAN+U (U = 1 eV on Cr)", "starting_structure": "a calculated one from the Materials Project"}, "values": {"filled_shells": {"Al 3p": {"electrons_per_atom": 0.7, "centre_eV": -4.55, "lower_mark_eV": -6.4, "upper_mark_eV": -2.7}, "Cr 3d": {"electrons_per_atom": 4.0, "centre_eV": -3.56, "lower_mark_eV": -5.8, "upper_mark_eV": -0.1}, "Si 3p": {"electrons_per_atom": 0.9, "centre_eV": -5.57, "lower_mark_eV": -6.8, "upper_mark_eV": -3.5}, "B 2p": {"electrons_per_atom": 1.0, "centre_eV": -5.48, "lower_mark_eV": -6.7, "upper_mark_eV": -3.5}, "O 2p": {"electrons_per_atom": 5.2, "centre_eV": -3.55, "lower_mark_eV": -6.1, "upper_mark_eV": -1.7}}, "shares_within_0.3_eV_of_the_valence_band_top_percent": {"Cr 3d": 47, "O 2p": 47, "Ca 3d": 2, "Al 3p": 1, "the rest": 4}, "shares_within_0.3_eV_of_the_conduction_band_bottom_percent": {"Cr 3d": 58, "O 2p": 30, "Ca 3d": 3, "the rest": 8}, "shares_of_the_highest_filled_state_percent": {"O 2p": 49, "Cr 3d": 46, "Ca 3d": 2, "Al 3p": 1, "the rest": 3}, "shares_of_the_lowest_empty_state_percent": {"Cr 3d": 54, "O 2p": 32, "Ca 3d": 3, "B 2p": 1, "the rest": 9}, "other_spins_edge_below_the_valence_band_top_eV": 0.9, "other_spins_edge_above_the_conduction_band_bottom_eV": 0.91, "top_and_bottom_have_opposite_spins": false}, "ground_state": {"method": "r²SCAN+U", "program": "our DFT code", "energy_above_hull_meV_per_atom": 42, "magnetic_order": "ferromagnetic", "kind_of_order_is_decided_in_this_method": false}, "notes_on_the_results": {"notes": ["The remaining notes are on the crystal's structure and ground state.", "The magnetic order is undecided, since the lowest states are too close to rank with confidence.", "The gap depends on the order: in r²SCAN+U and on the same k-points, another state, with opposed spins and no net moment, has a gap that is 0.16 eV wider.", "The electrons with a U may settle in several states, and this is the lowest that a search found in this cell."]}, "run_times": {"this_property": ["Our DFT code, r²SCAN+U single point with density of states, 2 runs (24 atoms, 80 k-points, 704-point k-mesh for the density of states, spin-polarised): 6.1 to 9.9 min each on 16 vCPUs (AMD EPYC).", "Of these, the runs added for the analysis of the shells (methods run: r²SCAN+U) used 98 vCPU-minutes.", "Of these, the runs added for the analysis of the band edges (methods run: r²SCAN+U) used 2.6 vCPU-hours.", "A calculation may also rest on runs that weren't added for it."]}}